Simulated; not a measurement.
{"formula": "CdS2", "space_group": "Pa-3", "property": "spin–orbit splittings at the band edges", "method": {"name": "r²SCAN with spin–orbit coupling", "program": "dft", "known_error": "In our tests on 11 semiconductors with no atom heavier than tellurium, r²SCAN's split-off energies were typically 5% under the measured ones (in Carrier and Wei, arXiv:cond-mat/0403409), while its gaps are usually too narrow, and its spin splittings have had only one test against measurement (Sakano et al., arXiv:1205.3005)."}, "notes": ["The bands, and so the gap, were made self-consistent with spin–orbit coupling, with no atom moved.", "The crystal has an inversion, which with time reversal keeps every level twofold, so no band's spins are split.", "Coordinates of k are in the reciprocal axes of the conventional cell.", "The remaining notes are on the crystal's structure and ground state.", "The gap in r²SCAN is typically 20 to 30% too narrow, by our tests."], "structure": {"cell": {"a": 6.346}, "sites": [["Cd", "4a", 0, 0, 0], ["S", "8c", 0.4054, 0.4054, 0.4054]], "relaxed_in": "r²SCAN", "starting_structure": "a calculated one from the Materials Project"}, "values": {"r²SCAN_gap_without_the_coupling_eV": 1.59, "r²SCAN_gap_with_the_coupling_eV": 1.59, "valence_top_at": "Γ", "conduction_bottom_at": "near k = (0.21, 0.21, 0.21)", "valence_spin_splitting_meV": 0, "valence_spin_splitting_coefficient_α_eV_Å": 0, "conduction_spin_splitting_meV": 0, "conduction_spin_splitting_coefficient_α_eV_Å": 0}, "ground_state": {"method": "r²SCAN", "program": "dft", "energy_above_hull_meV_per_atom": 51, "magnetic_order": "none"}, "notes_on_the_results": {"notes": ["Without the coupling, neither edge is a threefold level that lies clear of the other bands, so no split-off energy is given."]}, "run_times": {"this_property": ["r²SCAN+SOC single point with band energies (12 atoms, 54 k-points, with a search for the band edges over many further k-points): 7 s on 16 vCPUs (AMD EPYC)."]}}